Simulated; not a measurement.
{"formula": "CuNiF4", "space_group": "Pc", "property": "refractive index and optical absorption", "method": {"name": "r²SCAN+U by independent particles, moved to HSE06's gap, without excitons, local fields, phonons or spin–orbit coupling", "program": "dft", "known_error": "We have no test on magnets, and in our tests on 54 other crystals with direct gaps over 1.2 eV, it missed the refractive index measured below the gap by 3% on average."}, "notes": ["The onsets share the error of HSE06's gap. In our tests on 44 magnetic insulators of 3d metals, HSE06 missed the measured gap, mostly an edge of absorption, by 0.7 eV on average, and was usually too wide.", "Coordinates of k are in the reciprocal axes of the conventional cell.", "The remaining notes are on the crystal's structure and ground state.", "r²SCAN+U can choose the wrong magnetic order, or give one to a crystal that really has none."], "caution": "Some of these results are doubtful; see the notes after them.", "structure": {"cell": {"a": 5.135, "b": 4.56, "c": 5.708, "beta": 93.51}, "sites": [["Cu", "2a", 0, 0.2501, 0], ["Ni", "2a", 0.4962, 0.2475, 0.7074], ["F", "2a", 0.1741, 0.0066, 0.7103], ["F", "2a", 0.3293, 0.4801, 0.9635], ["F", "2a", 0.6678, 0.0113, 0.9765], ["F", "2a", 0.825, 0.478, 0.7628]], "relaxed_in": "r²SCAN+U (U = 2.4 eV on Ni)", "starting_structure": "a calculated one from the Alexandria database"}, "values": {"refractive_index_at_long_wavelengths": 1.55, "electronic_permittivity": 2.42, "refractive_index_at_589_nm": 1.57, "refractive_index_at_589_nm_by_polarisation": {"at 36° from c": 1.55, "along b": 1.56, "at 40° from a": 1.59}, "birefringence_at_long_wavelengths": 0.04, "birefringence_at_589_nm": 0.043, "abbe_number": 52, "onset_of_direct_absorption_at_1_per_μm_eV": 4.54, "onset_above_band_gap_eV": 0.11, "onset_of_direct_absorption_at_10_per_μm_eV": 5.29, "direct_absorption_at_589_nm_per_μm": 0, "efficiency_of_an_ideal_solar_cell_0.5_μm_thick_by_direct_absorption_percent": 0.0}, "ground_state": {"method": "r²SCAN+U", "program": "dft", "energy_above_hull_meV_per_atom": 24, "magnetic_order": "antiferromagnetic"}, "notes_on_the_results": {"notes": ["Every transition is moved up by 3.17 eV, which makes the least direct gap 4.54 eV, as in HSE06. The band gap in HSE06 is 4.44 eV, and without phonons nothing is absorbed between the two.", "The transition across r²SCAN+U's least direct gap, at a point near k = (0.34, 0.27, 0.27), is forbidden or nearly so: its Kane energy 2|p|²/m is under 0.01 eV. No transition at that point up to 3.0 eV higher has a mean Kane energy of 1 eV.", "The polarisations' onsets lie close together: their spread, from where one reaches 1 per μm to where all do, is 0.01 eV.", "Up to 12 eV, the mean ε₂, smoothed by 0.1 eV, has peaks of 1.1 at 5.4 eV, 0.71 at 6.4 eV, 0.77 at 6.9 eV and 1.4 at 9.2 eV.", "The shift exceeds the gap that it corrects, so the strength of the absorption near the edge is uncertain. Where that absorption is strong, the index is uncertain too, even at long wavelengths. In a magnet one shift for all transitions is crude, and those within an ion's own shell, which colour many such crystals, are missing.", "The remaining notes are on the crystal's structure and ground state.", "The crystal's relaxation began in space group Pnc2 with 12 atoms in the primitive cell, and didn't keep that symmetry.", "Another structure of this formula, one built by analogy with a form of LiCoF₄, in space group P2_1/c, lies 17 meV per atom below the crystal.", "The crystal has moments on Cu, which has no U, and in our tests on such compounds the gap in r²SCAN+U was typically a third of HSE06's."]}, "run_times": {"this_property": ["HSE06 single point with band energies (12 atoms, 54 k-points, bands at 8 k-points, spin-polarised): 46 s on 16 vCPUs (AMD EPYC).", "r²SCAN+U single point with independent-particle optics (12 atoms, 300 k-points, 150-point k-mesh for the optics, 107 bands, k·p interpolation between the k-points, spin-polarised): 87 s on 16 vCPUs (AMD EPYC).", "r²SCAN+U single point with independent-particle optics (12 atoms, 300 k-points, 1 k-point for the optics, 26 empty bands, spin-polarised): 2.1 min on 16 vCPUs (AMD EPYC).", "Together these used 69 vCPU-minutes."]}}